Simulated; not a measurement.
{"title": "Infrared bands before and after a step. First ligand exchange, on hydroxylated bixbyite Y₂O₃(111), with 3.1 bridging OH per nm²: SiMe₃(NMe₂) binds at O–H and loses NMe₂ as HNMe₂", "sort": "first ligand exchange", "process": "Steps of this sort occur in an inhibitor's adsorption for area-selective deposition. These molecules and this surface are one of many combinations that were calculated for comparison, and need not be a working process.", "equation": "O–H* + SiMe₃(NMe₂) → O–SiMe₃* + HNMe₂", "notation": "A star marks what is bound to the surface. Me is methyl and NMe₂ is dimethylamido.", "surface": "hydroxylated bixbyite Y₂O₃(111), with 3.1 bridging OH per nm²", "molecules": ["SiMe₃(NMe₂), (dimethylamino)trimethylsilane (DMATMS)", "HNMe₂, dimethylamine"], "series": [{"series": "on several surfaces: SiMe₃(NMe₂) binds at X–H and loses NMe₂ as HNMe₂", "what_changes": "the surface", "here": "hydroxylated bixbyite Y₂O₃(111), with 3.1 bridging OH per nm²"}], "method": {"structures": "The slab was cut from the bulk crystal, with 3 trilayers, of which the lowest is held. Water was split on it, at places that were sought with the learned potential PET-MAD and ranked in r²SCAN+rVV10. Its back has the same ending, which is held too. The cell has r²SCAN+rVV10's own lattice constants. A learned potential (or in a few steps a rule) proposed the step's product, and r²SCAN+rVV10 in our DFT code relaxed it and the surface before the step. Lower forms may exist. The periodic cell is 14.97 by 14.97 Å at 120°, with about 10 Å of vacuum along z. For this record each method relaxed all but the 49 held atoms again, in that same cell, by our quasi-Newton optimiser on VASP's forces, to 0.015 eV/Å unless a doubt says otherwise.", "dft": "Plane-wave PAW DFT in VASP 6.6.1, with a cutoff of 520 eV, the Γ point alone, Gaussian smearing of 0.01 eV, a dipole correction, and no spin unless a note says so. A value is r²SCAN+rVV10's unless it names another method.", "vibrations": "Each method's force constants are from central differences of its forces, at ±0.03 Å, or ±0.015 Å for an H on C, N, O, F or another H. Only the atoms whose positions are listed move: the added and the reacting groups, some other groups whose bond to H the step stretches, shortens or turns, and some of the atoms that hold them. The others are held in place, and atoms that a translation of the slab relates share their constants.", "bands": "A band gathers nearby modes with one assignment, and gives their summed intensity and their mean wavenumber, weighted by the intensities of r²SCAN+rVV10's modes. Another method's modes, and those with every moving H replaced by D, are matched by overlap, and left out where that is poor. Modes under 300 cm⁻¹ aren't given, nor the slab's own, nor most that are dark because like groups move out of phase. A band's coupling is the kinetic energy that the held neighbours would have as free masses, as a share of its own. It's stated from 4%, where the band is less sure, and the band is left out from 8%, or from 30% for a ligand's own motion. Some that are given still lie among the slab's own phonons, and would mix with them.", "assignments": "Our code makes the assignments, by each bond's share of the potential energy and the bends' kinetic energies. Shares are rough for bends, and for bonds in a ring or a bridge, so a name with a share under half is unsure too. “On” lists a group's bonded neighbours, and a dash says nothing of a bond's order. Symmetric and antisymmetric compare a bridge's bonds to like atoms, and otherwise the like bonds of the atom that is named first. A skeletal bend changes the directions of the named atom's bonds to heavy atoms. Its share is scaled down above 1100 cm⁻¹, where such motion is mostly recoil. A force constant is the Cartesian one between the bond's two atoms, along the bond, and not a valence one.", "intensities": "An intensity is the usual double-harmonic one, per mole of cells, for only the named directions of the field. The normal one is from the slope of the whole cell's dipole, so it includes the slab's screening, and is that for a field in the vacuum. That slope is found from the forces in fields of ±0.1 V/Å in PBEsol, and otherwise from the displacements. The in-plane one sums both directions, from PBEsol's Born charges by perturbation theory, with no dipole correction. These are rough on so few k-points, and what their sum misses zero by is taken off the slab's own heavy atoms. ", "anharmonicity": "“With anharmonicity” is an estimate for stretches of H, which takes each bond as a Morse oscillator whose exponent is from DFT's forces at ±0.06 Å, with one exponent for all of a carbon's H. It's rough for hydrogen-bonded groups."}, "known_errors": ["Against 27 measured bands of groups on oxides and nitrides, mostly as powders or films, r²SCAN+rVV10's wavenumbers (with anharmonicity for stretches of H, and otherwise harmonic) are a median 1.5% off, or 27 cm⁻¹, with 11 too high. 25 are within 6%, and the worst is 9% off. Of 24 differences of 20 cm⁻¹ or more between like bands, 19 have the right sign, and their median error is 60%. 2 more measured bands couldn't be matched with a calculated one. 1 hadn't finished, and couldn't turn the verdict. That missed our marks, which were a median of 2.5%, nine in ten within 6%, four signs in five, and differences to 50%.", "Intensities weren't checked on surfaces. In 21 measured bands of 8 small gases, r²SCAN+rVV10's are a median 18% off, and lie between 0.7 and 1.6 times the measured ones, which are themselves unsure by 10 to 20%.", "On 10 structures, letting one more shell of atoms move moved the bands above 1200 cm⁻¹ by a median of under 0.1% (at most 0.9%), and moved or split the lower ones by a median 0.7% (at most 7.4%). The former's intensities of over 10 km/mol changed by a median of under 1% (at most 87%).", "On 10 structures, a cutoff of 800 eV with finer grids (or on a metal a finer k-mesh and semicore shells) moved the bands above 1200 cm⁻¹ by a median 0.4% (at most 0.9%), and moved or split the lower ones by a median 0.2% (at most 2.1%). The former's intensities of over 10 km/mol changed by a median 3% (at most 25%).", "Wavenumbers are unscaled, and are for this one structure at rest, with its periodic images moving in phase. Overtones, Fermi resonances, line widths, temperature, other conformers and sites, and coupling to groups that are held are all left out."], "before_the_step": {"moving_atoms": "HO", "modes_given": "3 of 6", "bands": [{"assignment": "O–H stretch of OH on three Y", "at": "O132", "modes": 1, "harmonic_per_cm": {"r²SCAN+rVV10": 3807, "rev-vdW-DF2": 3685, "PBEsol": 3719}, "with_anharmonicity_per_cm": 3619, "harmonic_with_D_per_cm": 2771, "in_plane_intensity_km_per_mol": {"PBEsol": 0.1}, "bond_Å": {"r²SCAN+rVV10": 0.961, "rev-vdW-DF2": 0.971, "PBEsol": 0.971}, "force_constant_eV_per_Å2": 50.1}, {"assignment": "bend of OH on three Y", "at": "O132", "modes": 1, "harmonic_per_cm": {"r²SCAN+rVV10": 572, "rev-vdW-DF2": 569, "PBEsol": 581}, "harmonic_with_D_per_cm": 423, "normal_intensity_km_per_mol": {"r²SCAN+rVV10": 0.5, "rev-vdW-DF2": 0.4, "PBEsol": 0.4}}, {"assignment": "bend of OH on three Y", "at": "O132", "modes": 1, "harmonic_per_cm": {"r²SCAN+rVV10": 495, "rev-vdW-DF2": 491, "PBEsol": 464}, "harmonic_with_D_per_cm": 359, "normal_intensity_km_per_mol": {"r²SCAN+rVV10": 1.7, "rev-vdW-DF2": 1.5, "PBEsol": 1.8}}], "strongest_left_out_for_their_coupling": ["Y–O stretch of OH on three Y"], "agreement": "rev-vdW-DF2's wavenumbers lie a mean 1.5% below r²SCAN+rVV10's, and it agrees on the order of 1 of 1 pair of bands 20 to 200 cm⁻¹ apart. PBEsol's wavenumbers lie a mean 2.3% below r²SCAN+rVV10's, and it agrees on the order of 1 of 1 pair of bands 20 to 200 cm⁻¹ apart.", "positions_Å": "O132 -3.90 8.72 14.46; H138 -3.75 8.74 15.41"}, "after_the_step": {"moving_atoms": "Y₂SiC₃H₉O", "modes_given": "29 of 48", "bands": [{"assignment": "antisymmetric C–H stretch of CH₃ on Si", "at": "C140 C144 C148", "modes": 6, "harmonic_per_cm": {"r²SCAN+rVV10": 3066, "rev-vdW-DF2": 2985, "PBEsol": 3008}, "range_per_cm": [3025, 3088], "by_field_per_cm": {"normal": 3070, "in_plane": 3064}, "with_anharmonicity_per_cm": 2936, "harmonic_with_D_per_cm": 2267, "normal_intensity_km_per_mol": {"r²SCAN+rVV10": 30, "rev-vdW-DF2": 29, "PBEsol": 21}, "in_plane_intensity_km_per_mol": {"PBEsol": 48}, "bond_Å": {"r²SCAN+rVV10": 1.097, "rev-vdW-DF2": 1.105, "PBEsol": 1.106}, "force_constant_eV_per_Å2": 29.5}, {"assignment": "symmetric C–H stretch of CH₃ on Si", "at": "C140 C144 C148", "modes": 3, "harmonic_per_cm": {"r²SCAN+rVV10": 2968, "rev-vdW-DF2": 2895, "PBEsol": 2897}, "range_per_cm": [2949, 2999], "with_anharmonicity_per_cm": 2838, "harmonic_with_D_per_cm": 2134, "normal_intensity_km_per_mol": {"r²SCAN+rVV10": 4.1, "rev-vdW-DF2": 4.2, "PBEsol": 3.2}, "in_plane_intensity_km_per_mol": {"PBEsol": 30}, "bond_Å": {"r²SCAN+rVV10": 1.098, "rev-vdW-DF2": 1.106, "PBEsol": 1.107}, "force_constant_eV_per_Å2": 29.3}, {"assignment": "antisymmetric deformation of CH₃ on Si", "at": "C140 C144 C148", "modes": 6, "harmonic_per_cm": {"r²SCAN+rVV10": 1462, "rev-vdW-DF2": 1421, "PBEsol": 1400}, "range_per_cm": [1438, 1484], "harmonic_with_D_per_cm": 1055, "normal_intensity_km_per_mol": {"r²SCAN+rVV10": 7.7, "rev-vdW-DF2": 7.4, "PBEsol": 8.3}, "in_plane_intensity_km_per_mol": {"PBEsol": 9.8}}, {"assignment": "umbrella of CH₃ on Si", "at": "C140 C144 C148", "modes": 3, "harmonic_per_cm": {"r²SCAN+rVV10": 1255, "rev-vdW-DF2": 1227, "PBEsol": 1198}, "range_per_cm": [1243, 1276], "by_field_per_cm": {"normal": 1264, "in_plane": 1252}, "harmonic_with_D_per_cm": 996, "normal_intensity_km_per_mol": {"r²SCAN+rVV10": 22, "rev-vdW-DF2": 19, "PBEsol": 25}, "in_plane_intensity_km_per_mol": {"PBEsol": 98}}, {"assignment": "Si–O stretch of O on Si and two Y", "at": "O132", "share_percent": 78, "modes": 1, "harmonic_per_cm": {"r²SCAN+rVV10": 954, "rev-vdW-DF2": 916, "PBEsol": 926}, "harmonic_with_D_per_cm": 937, "bond_Å": {"r²SCAN+rVV10": 1.627, "rev-vdW-DF2": 1.644, "PBEsol": 1.639}, "force_constant_eV_per_Å2": 26.9}, {"assignment": "rock of CH₃ on Si", "at": "C140 C144 C148", "share_percent": 76, "modes": 3, "harmonic_per_cm": {"r²SCAN+rVV10": 845, "rev-vdW-DF2": 827, "PBEsol": 816}, "range_per_cm": [822, 848], "harmonic_with_D_per_cm": 726, "normal_intensity_km_per_mol": {"r²SCAN+rVV10": 13, "rev-vdW-DF2": 9.5, "PBEsol": 14}, "in_plane_intensity_km_per_mol": {"PBEsol": 270}}, {"assignment": "rock of CH₃ on Si", "at": "C140 C144 C148", "share_percent": 65, "mixed_with": "antisymmetric Si–C stretch of CH₃ on Si (23%)", "modes": 2, "harmonic_per_cm": {"r²SCAN+rVV10": 742, "rev-vdW-DF2": 727, "PBEsol": 718}, "range_per_cm": [730, 756], "by_field_per_cm": {"normal": 731, "in_plane": 743}, "harmonic_with_D_per_cm": 609}, {"assignment": "antisymmetric Si–C stretch of CH₃ on Si", "at": "C140 C144 C148", "share_percent": 55, "mixed_with": "rock of CH₃ on Si (42%)", "modes": 2, "harmonic_per_cm": {"r²SCAN+rVV10": 668, "rev-vdW-DF2": 653, "PBEsol": 647}, "range_per_cm": [663, 682], "harmonic_with_D_per_cm": 546, "normal_intensity_km_per_mol": {"r²SCAN+rVV10": 0.4, "rev-vdW-DF2": 0.4, "PBEsol": 0.2}, "bond_Å": {"r²SCAN+rVV10": 1.876, "rev-vdW-DF2": 1.887, "PBEsol": 1.881}, "force_constant_eV_per_Å2": 14.1}, {"assignment": "rock of CH₃ on Si", "at": "C140 C144 C148", "modes": 1, "harmonic_per_cm": {"r²SCAN+rVV10": 662, "rev-vdW-DF2": 652, "PBEsol": 634}, "harmonic_with_D_per_cm": 497, "normal_intensity_km_per_mol": {"r²SCAN+rVV10": 0.0, "rev-vdW-DF2": 0.1, "PBEsol": 0.0}, "in_plane_intensity_km_per_mol": {"PBEsol": 0.5}}, {"assignment": "symmetric Si–C stretch of CH₃ on Si", "at": "C140 C144 C148", "modes": 1, "harmonic_per_cm": {"r²SCAN+rVV10": 607, "rev-vdW-DF2": 588, "PBEsol": 595}, "harmonic_with_D_per_cm": 539, "normal_intensity_km_per_mol": {"r²SCAN+rVV10": 0.2, "rev-vdW-DF2": 0.2, "PBEsol": 0.4}, "in_plane_intensity_km_per_mol": {"PBEsol": 0.5}, "bond_Å": {"r²SCAN+rVV10": 1.88, "rev-vdW-DF2": 1.89, "PBEsol": 1.885}, "force_constant_eV_per_Å2": 13.9}, {"assignment": "skeletal bend at Y on six O", "at": "Y111 Y116", "share_percent": 35, "mixed_with": "skeletal bend at Si on three C and O (34%)", "coupling_percent": 6, "modes": 1, "harmonic_per_cm": {"r²SCAN+rVV10": 321, "rev-vdW-DF2": 306}, "harmonic_with_D_per_cm": 291, "normal_intensity_km_per_mol": {"r²SCAN+rVV10": 1.4, "rev-vdW-DF2": 1.5}}], "strongest_left_out_for_their_coupling": ["skeletal bend at Si on three C and O"], "agreement": "rev-vdW-DF2's wavenumbers lie a mean 2.7% below r²SCAN+rVV10's, and it agrees on the order of 10 of 10 pairs of bands 20 to 200 cm⁻¹ apart. PBEsol's wavenumbers lie a mean 3.2% below r²SCAN+rVV10's, and it agrees on the order of 10 of 10 pairs of bands 20 to 200 cm⁻¹ apart.", "positions_Å": "Y111 -3.76 6.57 13.17; Y116 -5.78 9.72 13.33; O132 -3.98 8.67 14.51; Si139 -3.32 8.70 15.99; C140 -1.56 9.40 15.88; H141 -0.92 8.79 15.22; H142 -1.54 10.44 15.54; H143 -1.08 9.39 16.86; C144 -4.29 9.82 17.13; H145 -5.35 9.54 17.14; H146 -4.21 10.86 16.79; H147 -3.92 9.79 18.16; C148 -3.22 6.97 16.68; H149 -2.64 6.30 16.03; H150 -4.23 6.53 16.78; H151 -2.76 6.95 17.67"}, "difference_spectrum": {"about": "r²SCAN+rVV10's harmonic spectrum of the moving groups alone, after the step less before, for a field along the normal, with Gaussian lines 20 cm⁻¹ wide at half height. These are its largest peaks above 1020 cm⁻¹ that come from the bands given, each as the km/mol of one line of the same height. A band that only shifts makes a loss beside a gain, though one of the two can be too low or too weak to be listed. Gases aren't included. Nor are any groups that were held, whose intensities can change by as much or more, as an adsorbate screens or turns them.", "peaks": [{"per_cm": 3807, "mostly": "O–H stretch of OH on three Y"}, {"per_cm": 3084, "gain": 16, "mostly": "antisymmetric C–H stretch of CH₃ on Si"}, {"per_cm": 3025, "gain": 4.9, "mostly": "antisymmetric C–H stretch of CH₃ on Si"}, {"per_cm": 2979, "gain": 2.1, "mostly": "symmetric C–H stretch of CH₃ on Si"}, {"per_cm": 2949, "gain": 1.3, "mostly": "symmetric C–H stretch of CH₃ on Si"}, {"per_cm": 1484, "mostly": "antisymmetric deformation of CH₃ on Si"}, {"per_cm": 1447, "gain": 3.6, "mostly": "antisymmetric deformation of CH₃ on Si"}, {"per_cm": 1274, "gain": 10, "mostly": "umbrella of CH₃ on Si"}, {"per_cm": 1256, "gain": 13, "mostly": "umbrella of CH₃ on Si"}], "held_groups": "By PBEsol's forces in fields of ±0.1 V/Å, and with each bond as a local mode, the held bonds' stretches' summed normal intensity goes from 58 to 51 km/mol for 5 O–H."}, "run_times": ["r²SCAN+rVV10 relaxation in VASP, after a rough warm-up in PBEsol, 2 runs (138 to 150 atoms): 1,897 to 3,927 s each on 32 vCPUs (AMD EPYC).", "r²SCAN+rVV10 force constants and dipole derivatives by finite differences in VASP, after a rough warm-up in PBEsol, 9 runs (138 to 150 atoms): 4,576 to 9,553 s each on 32 vCPUs (AMD EPYC).", "rev-vdW-DF2 relaxation in VASP, after a rough warm-up in PBEsol, 2 runs (138 to 150 atoms): 1,428 to 1,598 s each on 32 vCPUs (AMD EPYC).", "rev-vdW-DF2 force constants and dipole derivatives by finite differences in VASP, after a rough warm-up in PBEsol, 5 runs (138 to 150 atoms): 3,077 to 7,253 s each on 32 vCPUs (AMD EPYC, Intel Xeon).", "PBEsol relaxation in VASP, after a rough warm-up in PBEsol, 2 runs (138 to 150 atoms): 1,515 to 1,731 s each on 32 vCPUs (AMD EPYC).", "PBEsol force constants and dipole derivatives by finite differences in VASP, after a rough warm-up in PBEsol, 5 runs (138 to 150 atoms): 2,326 to 4,276 s each on 32 vCPUs (AMD EPYC, Intel Xeon).", "PBEsol Born charges by perturbation theory in VASP, after a rough warm-up in PBEsol, 2 runs (138 to 150 atoms): 7,526 to 11,703 s each on 32 vCPUs (AMD EPYC).", "PBEsol forces in two fields along the normal in VASP, after a rough warm-up in PBEsol, 2 runs (138 to 150 atoms): 612 to 1,086 s each on 32 vCPUs (AMD EPYC)."]}